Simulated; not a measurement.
{"step": "Hf(NH2)Br4* + H* → Hf(NH2)Br3* + HBr*", "face": "HfN(100)", "about": "Part of a network of reactions for the thermal atomic layer deposition of HfN on itself. The slab was cut from the crystal at rev-vdW-DF2's lattice (a = 4.529 Å), and is 6.9 Å thick, with its lowest 50% of atoms held and Hf and N outermost. In rev-vdW-DF2 it had the lowest surface energy of 6 endings with the film's own formula, of 6 low-index faces that aren't polar, each in its smallest cell. In rev-vdW-DF2's tests of this slab with Cl, CO and an adatom, a finer k-mesh than the energies' moved an energy of adsorption by up to 0.02 eV (1.1%), a wider cell (where the site was the same) by 0.01 eV (0.6%), and more held layers by 0.07 eV (3.0%), where the percentages are of those energies' mean size. Its low work function can bring the program's warning of density in the vacuum, but 7.5 Å more vacuum moved the energies of NH₃, NH₂ and Br by at most 0.001 eV (0.1% of their binding). Vibrations are taken on a rigid slab, so by the reduced mass the stretch of a bond to one of its N, other than H's, can be a quarter or more too low.", "method": "Plane-wave PAW DFT in our DFT code. rev-vdW-DF2 made the structures and vibrations, from starts that learned potentials proposed, and r²SCAN+rVV10, optB88-vdW and RPBE are single points on those structures. optB88-vdW is close kin to rev-vdW-DF2, so their agreement shows little, and RPBE has no dispersion, so it binds large fragments too weakly. A star marks what is adsorbed. Each fragment is alone in its cell on a clean face, where a film that grows is crowded and rough. Energies are electronic, with no zero-point energy unless they say so. The slab is Hf40N40, with its lowest 40 atoms held, in a cell of 1.03 nm² by 25 Å, with a dipole correction. Its k-mesh is 2×2 shifted for structures and 3×3 for energies, which are extrapolated from a Gaussian smearing of 0.2 eV. Each energy had a search for lower electronic states. rev-vdW-DF2's also tested for a magnet, and the other methods have spin only where it found one. Reactants and products are each at their lowest found, and apart, from runs that aren't among those timed here.", "search": "The learned potential PET-MAD began 36 scans and 80 guesses with the bonds half made, and refined the lowest.", "known_errors": ["Against 9 binding energies of H, O and small molecules on Ru, Rh and Ir, derived from measurements, the mean absolute error was 0.33 eV (29% of the mean size) in rev-vdW-DF2, 0.49 (43%) in r²SCAN+rVV10, 0.33 (29%) in optB88-vdW and 0.29 (25%) in RPBE. In rev-vdW-DF2, all of them were too strong. RPBE's error is mostly that of NH₃ and two alkanes, which it binds too weakly or not at all. In rev-vdW-DF2, 7 differences between them of over 0.2 eV (0.61 on average) were 25% off, and 100% had the right sign. So rev-vdW-DF2 missed our pass mark (0.2 eV and 25%, with differences under 50% off and 85% right in sign). Trends between faces are barely tested. No measured case had a halogen, a precursor or a large ligand, or was on Mo or a compound.", "In all 26 whole reactions that were checked against tabulated enthalpies (of metal halides, carbonyls and RuO₄), all four methods put the way from the gaseous precursor to the film too far uphill, by a mean 1.6 to 1.9 eV a molecule (47% to 57% of the mean size). Their spread doesn't show this error, and how it's shared among the steps is unknown.", "A random 162 steps were searched again on PET-MAD alone, about three times as hard and from another seed. In rev-vdW-DF2 its top was over 0.1 eV lower (about 14% of a typical barrier) in 24, and that much higher in 11. Only 10 of the lower ones were converged saddles that lead to the products, and those were at most 0.5 eV lower.", "As a test of the program alone, VASP made r²SCAN+rVV10 single points on the same structures for 1099 steps of smaller fragments without spin. Its barriers differed from our DFT code's by a mean 0.004 eV (0.6% of their mean size), and by at most 0.03."], "outcome": "Its barrier is unknown, which doesn't show that the step is slow. The search with the potential found no path from these reactants to these products.", "notes": ["HBr* has no energy, as it relaxed to Br* + H*."], "run_times": ["a search for a fragment's poses with the learned potential PET-MAD (88 atoms): 329 s on 16 vCPUs (AMD EPYC).", "a search for a step's saddles with the learned potential PET-MAD (89 atoms): 2,168 s on 16 vCPUs (Intel Xeon)."]}